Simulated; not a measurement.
{"formula": "AlHf4N2S", "space_group": "P-6m2", "property": "Bader charges", "method": {"name": "r²SCAN, with Bader's analysis of the density", "program": "our DFT code", "known_error": "In our tests on over 100 crystals, our DFT code's and VASP's mean charges of an element differed by 0.01 e in the median, and by about 0.3 e at most, in perchlorates, where our DFT code's match a calculation with all the electrons."}, "notes": ["Sites are numbered by element in the order of the structure's list, and are given only where an element's atoms differ by 0.05 e or more.", "A Bader charge is not an oxidation state: in a salt it's usually smaller, and in an alloy it also counts how the atoms share the space.", "Our own script averages the atoms' charges, and gives any maximum of the density on a bond between two like atoms of a non-metal or metalloid to those atoms.", "Electrons between the atoms, as in an electride, count as an atom's unless the density has a maximum there.", "The values leave out spin–orbit coupling."], "values": {"mean_charges_e": {"Al": -0.89, "Hf": 1.6, "N": -2.01, "S": -1.5}, "charges_of_unlike_sites_e": {"Hf1": 1.76, "Hf2": 1.45}, "mean_basin_volumes_Å3": {"Al": 22.6, "Hf": 13.5, "N": 12.0, "S": 19.3}}, "structure": {"cell": {"a": 3.249, "c": 13.114}, "sites": [["Al", "1a", 0, 0, 0], ["Hf", "2g", 0, 0, 0.3615], ["Hf", "2h", "1/3", "2/3", 0.1725], ["N", "2i", "2/3", "1/3", 0.2658], ["S", "1d", "1/3", "2/3", 0.5]], "relaxed_in": "r²SCAN", "starting_structure": "a calculated one from the Open Quantum Materials Database"}, "ground_state": {"method": "r²SCAN", "program": "our DFT code", "energy_above_hull_meV_per_atom": 104, "magnetic_order": "none"}, "run_times": {"this_property": ["Our DFT code, r²SCAN single point with Bader charges (8 atoms, 900 k-points): 38 s on 4 vCPUs (AMD EPYC)."]}}